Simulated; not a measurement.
{"material": "amorphous SiO₂/largely crystalline HfO₂ with an oxide layer of Pa, at 3.6×10¹⁴ cations/cm²", "family": "thinner and thicker dipole layers between amorphous silica and largely crystalline hafnia", "design": {"dopant": "Pa", "codopant": null, "share": 50, "cations": 4}, "added_cations_1e14_per_cm2": {"Pa": 3.63}, "method": "Learned potentials made this structure. NEP89 quenched the two films, and PET-MAD relaxed them, and then, with every mass set to 25 u, melted the middle of the stack at 5000 K, held it at 3200 K for 4.5 ps, cooled it to 1400 K in 9 ps and then to 100 K, and relaxed it. r²SCAN at 500 eV (PAW, Γ point, dipole correction) then relaxed it for up to 12 steps, towards 0.12 eV/Å. Atoms tagged 0 stayed where the potentials put them, and those tagged 2 moved as one body. The undoped stacks' and crystalline oxides' values were calculated beforehand in the DFT code, with the same PAW files. A threshold shift is the vacuum step of a blank, which is the same stack with a layer of HfO₂, less this stack's. The blank's layer has as many cations as this one. What HSE06 adds to the blank is taken from a blank with eight. No cell was tested for whether bonds still join the silica to the hafnia.", "check_against_measurements": "At this dose the method failed its check. With La, Al and Y, mean shifts from the blank were 0.165 V off, where predicting no shift gives 0.166, though the three came out in the measured order. From the stack with no layer, which wasn't the check's zero, they were 0.05 V off. The measured values were interpolated or scaled from other doses, and the other elements and quantities are unchecked at this one. No measured shift was compared for Pa.", "limits": "There is no silicon channel, gate metal or fixed charge, and the layer was put at the interface by hand. The potentials have no explicit long-range electrostatics. PET-MAD's energies favour large dipoles more than r²SCAN's do, so it probably exaggerates differences between layers. The slab's free faces can set its gap. The melt's height is fixed by an assumed volume for each oxide, which the added thickness mostly repeats.", "note": "This is one small glass. Its step scatters from glass to glass by 0.6 to 1.2 V, depending on the layer, so only the mean of many is a prediction. A state's shares are as the DFT code divides it among the atoms, and another division would give other shares.", "zero_of_the_shifts": "The blank only adds HfO₂ to HfO₂, which should shift nothing, yet its vacuum step lies 0.21 ± 0.05 V from that of the stack with no layer, for an unknown cause. So the zero of these shifts is unsure by about that much, and those from the blank were mostly more negative than the measured ones.", "threshold_shift_of_all_cells_V": {"mean": -0.233, "standard_error": 0.067, "cells": 126, "mean_from_the_stack_with_no_layer": -0.027}, "r2SCAN": {"vacuum_step_hafnia_less_silica_eV": -1.006, "slab_gap_eV": 2.542, "highest_filled_state_shares": {"O": 0.93, "Si": 0.0, "Hf": 0.04, "Pa": 0.02}, "lowest_empty_state_shares": {"O": 0.12, "Si": 0.0, "Hf": 0.01, "Pa": 0.86}, "threshold_shift_V": -0.408, "largest_force_left_eV_per_angstrom": 0.077, "dopants": {"Pa": {"effective_coordination_number": 5.6, "oxygen_bond_angstrom": 2.178, "share_of_its_oxygens_on_Si": 0.26, "share_of_its_oxygens_on_Hf": 0.83}}, "Si_O_Si_bridges": 43, "oxygens_on_one_Si": 10, "O_O_bonds": 0}, "structure_from_the_learned_potentials": {"cell_angstrom": [10.5, 10.5, 28.0], "elements": "O O O O O Si Si Si Si O Si Si O O O O O O O O Si Si O O Si Si O O O O Si O O Si Si O O Si O O Si Si Si Si O Si O O O O O O Si Si O O O Si O O O O O Si O O O O O Si O O Hf O Hf Hf Hf Hf O O O O O O O O O O O Hf O O O O O O O O O O O O O O Hf Hf Hf O O O O O Hf Hf Hf O O O O O Hf Hf Hf Hf Hf Hf O Hf O Hf Hf O O O O O Hf Hf O O Hf O O O O O Pa O Pa O O O O Pa O O Pa O", "tags": "01101001111001001110010101100011110000111111101110000111000000000011100122111121112121122122212112121221121221212121121212212222112211112122211211111111111111", "positions_angstrom": [[1.5, 6.109, 8.706], [3.634, 4.576, 13.949], [9.353, 9.599, 11.813], [9.453, 1.032, 5.379], [9.587, 7.032, 12.375], [4.208, 8.184, 6.384], [9.647, 2.476, 6.174], [10.126, 6.117, 13.621], [10.298, 8.311, 11.648], [5.823, 10.477, 11.106], [8.026, 4.791, 9.563], [3.072, 6.487, 8.573], [7.533, 4.379, 8.076], [9.295, 5.011, 16.682], [8.498, 3.562, 5.761], [2.8, 2.696, 7.698], [2.191, 1.548, 10.004], [9.16, 0.021, 14.354], [5.86, 7.642, 11.438], [9.347, 2.106, 7.737], [7.524, 4.675, 6.489], [2.133, 4.24, 13.376], [7.769, 8.031, 7.818], [4.373, 2.186, 11.117], [6.704, 9.218, 7.848], [0.018, 6.718, 9.029], [10.128, 7.145, 14.884], [3.265, 4.152, 5.614], [8.193, 6.123, 6.105], [9.105, 8.671, 5.578], [2.781, 2.08, 11.443], [3.994, 6.456, 9.998], [9.041, 0.892, 9.879], [8.107, 1.979, 10.67], [9.963, 10.041, 5.891], [0.976, 9.902, 5.371], [5.645, 8.907, 6.663], [2.952, 1.328, 8.563], [6.661, 2.033, 9.919], [3.84, 6.841, 19.022], [5.233, 4.872, 13.656], [5.28, 8.989, 10.724], [8.49, 10.458, 12.882], [5.405, 6.18, 10.83], [9.4, 5.658, 9.502], [2.338, 2.895, 6.142], [8.161, 1.425, 12.212], [3.748, 9.093, 11.267], [6.726, 5.614, 10.073], [3.351, 7.867, 7.738], [0.69, 3.065, 6.01], [9.98, 10.101, 7.513], [4.397, 5.188, 6.252], [5.309, 1.23, 10.207], [5.792, 8.904, 9.176], [5.227, 5.159, 12.061], [5.934, 4.643, 6.049], [2.359, 10.478, 5.986], [3.961, 5.355, 7.821], [3.424, 9.337, 5.564], [2.252, 0.192, 7.618], [2.692, 1.472, 5.392], [4.458, 0.77, 8.827], [8.807, 7.499, 6.711], [10.143, 7.243, 7.574], [4.354, 6.725, 5.637], [0.079, 7.92, 10.105], [2.251, 3.552, 11.889], [8.503, 3.544, 10.521], [9.003, 0.622, 8.294], [7.481, 0.161, 7.865], [1.178, 8.638, 12.392], [3.802, 5.122, 22.2], [4.952, 3.371, 22.625], [7.8, 8.432, 18.299], [8.025, 3.945, 15.221], [10.476, 3.385, 17.324], [10.132, 0.316, 16.083], [10.202, 3.38, 22.629], [1.592, 10.337, 18.965], [2.364, 7.835, 16.752], [1.263, 3.236, 18.961], [2.51, 3.378, 22.576], [9.005, 3.486, 18.685], [5.273, 5.122, 20.811], [7.207, 9.505, 13.239], [6.688, 6.888, 18.954], [5.272, 8.624, 20.808], [10.199, 10.38, 22.624], [5.165, 3.503, 17.308], [7.757, 10.378, 22.574], [7.799, 8.628, 20.617], [5.273, 1.625, 20.806], [9.309, 2.508, 15.738], [2.508, 10.375, 22.571], [7.37, 9.63, 16.451], [1.561, 3.157, 14.415], [2.552, 1.63, 20.616], [3.806, 3.425, 18.766], [2.55, 8.629, 20.612], [9.869, 8.997, 17.016], [4.949, 10.374, 22.621], [4.947, 6.872, 22.623], [9.443, 1.044, 17.849], [4.229, 7.098, 15.836], [1.138, 10.38, 21.098], [2.554, 1.587, 18.487], [7.801, 5.126, 20.619], [10.198, 6.877, 22.625], [6.866, 10.33, 18.886], [7.756, 6.881, 22.574], [7.6, 7.176, 16.504], [6.391, 3.374, 21.099], [7.783, 1.723, 18.546], [1.141, 3.381, 21.1], [1.379, 10.388, 14.997], [4.791, 8.45, 17.304], [7.802, 1.63, 20.618], [5.444, 8.622, 14.986], [7.759, 3.378, 22.576], [2.814, 5.249, 18.545], [3.8, 8.623, 22.197], [9.05, 8.627, 22.202], [7.904, 5.235, 18.383], [6.387, 6.874, 21.1], [9.054, 5.127, 22.203], [2.506, 6.879, 22.567], [3.805, 1.624, 22.2], [1.329, 6.95, 18.954], [2.493, 1.54, 15.066], [6.389, 10.376, 21.099], [0.022, 8.629, 20.812], [4.144, 5.252, 16.838], [6.49, 3.454, 18.964], [4.075, 0.234, 14.75], [6.246, 3.712, 14.177], [9.054, 1.629, 22.203], [3.046, 8.599, 18.572], [0.024, 1.633, 20.812], [2.551, 5.124, 20.614], [1.136, 6.878, 21.096], [1.312, 5.034, 17.072], [8.926, 5.068, 13.882], [0.022, 5.128, 20.81], [2.533, 1.076, 12.709], [9.185, 6.898, 18.578], [7.43, 8.059, 14.737], [3.796, 2.078, 16.58], [5.379, 10.426, 16.606], [3.127, 7.567, 14.216], [6.832, 4.59, 16.735], [1.089, 5.483, 13.314], [6.482, 1.84, 16.899], [2.916, 9.347, 13.277], [1.244, 1.705, 16.774], [4.009, 0.076, 18.303], [0.269, 7.011, 17.02], [5.652, 6.209, 14.509]]}, "structure_after_r2SCAN": {"cell_angstrom": [10.5, 10.5, 28.0], "elements": "O O O O O Si Si Si Si O Si Si O O O O O O O O Si Si O O Si Si O O O O Si O O Si Si O O Si O O Si Si Si Si O Si O O O O O O Si Si O O O Si O O O O O Si O O O O O Si O O Hf O Hf Hf Hf Hf O O O O O O O O O O O Hf O O O O O O O O O O O O O O Hf Hf Hf O O O O O Hf Hf Hf O O O O O Hf Hf Hf Hf Hf Hf O Hf O Hf Hf O O O O O Hf Hf O O Hf O O O O O Pa O Pa O O O O Pa O O Pa O", "tags": "01101001111001001110010101100011110000111111101110000111000000000011100122111121112121122122212112121221121221212121121212212222112211112122211211111111111111", "positions_angstrom": [[1.5, 6.109, 8.706], [3.381, 4.626, 13.761], [9.061, 9.53, 11.642], [9.453, 1.032, 5.379], [9.373, 6.976, 12.13], [4.208, 8.184, 6.384], [9.647, 2.476, 6.174], [9.81, 6.042, 13.386], [10.096, 8.307, 11.529], [5.771, 10.475, 11.086], [8.017, 4.814, 9.558], [3.072, 6.487, 8.573], [7.533, 4.379, 8.076], [8.994, 4.945, 16.426], [8.498, 3.562, 5.761], [2.8, 2.696, 7.698], [2.116, 1.503, 9.952], [9.036, -0.09, 14.19], [5.789, 7.645, 11.445], [9.347, 2.106, 7.737], [7.524, 4.675, 6.489], [1.883, 4.229, 13.22], [7.769, 8.031, 7.818], [4.269, 2.157, 11.127], [6.704, 9.218, 7.848], [0.017, 6.704, 9.012], [9.722, 7.068, 14.652], [3.265, 4.152, 5.614], [8.193, 6.123, 6.105], [9.105, 8.671, 5.578], [2.659, 2.065, 11.38], [3.975, 6.478, 9.978], [9.012, 0.936, 9.872], [8.044, 2.003, 10.644], [9.963, 10.041, 5.891], [0.976, 9.902, 5.371], [5.645, 8.907, 6.663], [2.952, 1.328, 8.563], [6.592, 2.06, 9.912], [3.506, 6.753, 18.809], [5.0, 4.808, 13.508], [5.23, 8.99, 10.692], [8.287, 10.408, 12.768], [5.386, 6.191, 10.783], [9.416, 5.633, 9.484], [2.338, 2.895, 6.142], [8.033, 1.416, 12.174], [3.678, 9.1, 11.18], [6.742, 5.684, 10.051], [3.351, 7.867, 7.738], [0.69, 3.065, 6.01], [9.98, 10.101, 7.513], [4.397, 5.188, 6.252], [5.255, 1.243, 10.22], [5.799, 8.884, 9.174], [5.139, 5.097, 11.93], [5.934, 4.643, 6.049], [2.359, 10.478, 5.986], [3.961, 5.355, 7.821], [3.424, 9.337, 5.564], [2.252, 0.192, 7.618], [2.692, 1.472, 5.392], [4.458, 0.77, 8.827], [8.807, 7.499, 6.711], [10.143, 7.243, 7.574], [4.354, 6.725, 5.637], [0.038, 7.959, 10.021], [2.07, 3.532, 11.75], [8.445, 3.567, 10.534], [9.003, 0.622, 8.294], [7.481, 0.161, 7.865], [0.92, 8.702, 12.34], [3.411, 5.027, 21.938], [4.561, 3.276, 22.363], [7.485, 8.331, 18.088], [7.741, 3.865, 14.994], [10.162, 3.304, 17.075], [9.92, 0.17, 15.936], [9.811, 3.286, 22.367], [1.218, 10.249, 18.673], [2.032, 7.646, 16.523], [0.906, 3.128, 18.712], [2.119, 3.284, 22.314], [8.659, 3.393, 18.407], [4.881, 5.028, 20.549], [6.981, 9.515, 13.172], [6.337, 6.801, 18.697], [4.88, 8.529, 20.547], [9.807, 10.285, 22.362], [4.842, 3.406, 17.077], [7.365, 10.283, 22.313], [7.407, 8.533, 20.355], [4.882, 1.531, 20.544], [8.997, 2.433, 15.511], [2.116, 10.281, 22.31], [7.046, 9.491, 16.221], [1.329, 3.15, 14.268], [2.16, 1.536, 20.355], [3.464, 3.342, 18.524], [2.158, 8.535, 20.35], [9.558, 8.854, 16.812], [4.558, 10.28, 22.36], [4.556, 6.778, 22.362], [9.094, 0.916, 17.612], [3.919, 6.994, 15.634], [0.746, 10.286, 20.837], [2.218, 1.494, 18.257], [7.409, 5.032, 20.358], [9.807, 6.782, 22.363], [6.479, 10.235, 18.605], [7.364, 6.786, 22.313], [7.323, 7.04, 16.328], [5.999, 3.28, 20.838], [7.457, 1.648, 18.303], [0.749, 3.286, 20.839], [1.196, 10.278, 14.837], [4.428, 8.364, 17.084], [7.411, 1.535, 20.356], [5.142, 8.541, 14.782], [7.368, 3.283, 22.314], [2.49, 5.169, 18.308], [3.408, 8.529, 21.936], [8.659, 8.532, 21.941], [7.556, 5.158, 18.146], [5.995, 6.779, 20.838], [8.662, 5.032, 21.942], [2.114, 6.784, 22.306], [3.414, 1.529, 21.938], [0.986, 6.853, 18.698], [2.225, 1.485, 14.861], [5.997, 10.281, 20.837], [-0.37, 8.535, 20.551], [3.838, 5.16, 16.614], [6.139, 3.361, 18.719], [3.799, 0.146, 14.582], [5.915, 3.58, 14.034], [8.662, 1.535, 21.942], [2.684, 8.486, 18.332], [-0.368, 1.538, 20.551], [2.16, 5.03, 20.353], [0.744, 6.784, 20.834], [0.991, 4.932, 16.841], [8.616, 4.975, 13.605], [-0.37, 5.034, 20.549], [2.343, 1.072, 12.635], [8.865, 6.79, 18.376], [7.126, 7.971, 14.578], [3.505, 1.957, 16.379], [5.054, 10.33, 16.441], [2.861, 7.472, 14.002], [6.53, 4.461, 16.514], [0.799, 5.435, 13.14], [6.146, 1.714, 16.68], [2.737, 9.293, 13.136], [0.928, 1.637, 16.538], [3.657, -0.027, 18.088], [-0.099, 6.864, 16.789], [5.452, 6.125, 14.368]]}, "run_times": ["melt and quench of 2 cells with the learned potential PET-MAD, 64 runs (158 atoms): 2,570 to 5,644 s each on 4 vCPUs (AMD EPYC, Intel Xeon).", "r²SCAN relaxation, 128 runs (158 atoms): 248 to 4,506 s each on 16 vCPUs (AMD EPYC, Intel Xeon).", "HSE06 single point, 4 runs (158 atoms): 393 to 903 s each on 16 vCPUs (AMD EPYC, Intel Xeon)."]}